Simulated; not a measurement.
{"formula": "C20H20O6", "space_group": "P-1", "property": "relaxed structure and formation energy", "method": {"name": "r²SCAN+rVV10", "program": "dft", "known_error": "On molecular and organic crystals with hydrogen in our tests, none with a Hubbard U, it put 14 formation energies 0.1 eV per atom below their measured enthalpies, and made volumes 5% too small, on average. Its competing phases and elements may have used any of our builds. Put on one zero, their energies agreed within 0.13 meV per atom in nine of ten, but about one magnetic run in fifty ended in another state."}, "notes": ["The hull is built from a list of measured and predicted phases of these elements, in the same method. Most of those were relaxed by a learned potential and then loosely by DFT, which in a few left the potential's cell as it was.", "The formation energy leaves out zero-point energy, which matters with so much hydrogen.", "The cohesive energy is relative to free atoms, and not to free molecules.", "An organic compound can lie far above the hull and still keep, since its bonds change only over high barriers.", "The groups are judged by their atoms' distances, and leave out bonds to metals.", "A label such as C1 counts that element's sites, in the structure's order.", "The formation energy is relative to graphite, H₂ molecules and O₂ molecules.", "Our list of phases has no other structure of this formula, so none was compared.", "In a crystal of molecules, the gap in r²SCAN+rVV10 was typically 35 to 45% narrower than by G₀W₀ in our tests."], "values": {"formation_energy_eV_per_atom": -0.272, "energy_above_hull_meV_per_atom": 201, "cohesive_energy_eV_per_atom": 5.01, "band_gap_eV": 3.72, "gap_is_direct": false, "least_direct_gap_eV": 3.74, "density_g_per_cm3": 1.43, "volume_Å3_per_atom": 9.02, "magnetic_order": "none", "covalent_groups_of_non_metals_per_formula_unit": {"C20H20O6": 1}, "dimensions_of_bonding": 0, "is_polar": false, "nearest_neighbours_Å": {"H–O": 1.02, "C–H": 1.08, "C–O": 1.23, "C–C": 1.38}, "neighbours": {"C1, C2, C7 and C8": "1 H at 1.08 to 1.09 Å and 2 C at 1.38 to 1.40 Å (C–C–C 119 to 122°)", "C3 and C6": "1 H at 1.09 Å and 3 C at 1.49 to 1.59 Å", "C4": "3 C (1 at 1.39, 1 at 1.40 and 1 at 1.50 Å)", "C5": "1 O at 1.36 Å and 2 C at 1.39 and 1.40 Å", "C9": "2 O at 1.23 and 1.31 Å (124° apart) and 1 C at 1.49 Å", "C10": "3 H (2 at 1.09 and 1 at 1.10 Å) and 1 O at 1.42 Å", "H1, H2, H3, H4, H5, H6, H8, H9 and H10": "1 C at 1.08 to 1.10 Å", "H7": "1 O at 1.02 Å, facing 1 O at 1.57 Å (O–H···O 178°)", "O1": "2 C at 1.36 and 1.42 Å (117° apart)", "O2": "1 C at 1.23 Å", "O3": "1 H at 1.02 Å and 1 C at 1.31 Å"}, "lowest_mixture_of_other_formulas": [{"formula": "H2O", "space_group": "R-3", "share_of_atoms": 0.391, "formation_energy_eV_per_atom": -1.067, "structure_is_from": "the Materials Project"}, {"formula": "C", "share_of_atoms": 0.391}, {"formula": "CH4", "space_group": "I-43m", "share_of_atoms": 0.217, "formation_energy_eV_per_atom": -0.258, "structure_is_from": "the Materials Project"}], "energy_above_that_mixture_meV_per_atom": 201}, "measured": ["Measured at 100 K: a = 5.402 Å, b = 8.100 Å, c = 10.516 Å, α = 89.60°, β = 84.82° and γ = 72.95° (Klinger et al., ACS applied materials & interfaces, 2009; COD 4511020). The relaxed volume is 5.3% smaller. In the measured cell, the relaxed fractional coordinates put every atom but H within 0.13 Å of its measured place, and every H within 0.28 Å. A measured place of H is often rough, above all where it was found with X-rays, which hardly see H and put it too near the atom that it is bonded to.", "Measured: volume 9.65 Å³/atom (298 K, diffraction)."], "structure": {"cell": {"a": 5.3, "b": 8.07, "c": 10.21, "alpha": 91.39, "beta": 85.4, "gamma": 72.64}, "sites": [["C", "2i", 0.0249, 0.2011, 0.2542], ["C", "2i", 0.0151, 0.7052, 0.8581], ["C", "2i", 0.0681, 0.0256, 0.597], ["C", "2i", 0.0996, 0.9269, 0.7199], ["C", "2i", 0.1831, 0.7371, 0.9477], ["C", "2i", 0.2028, 0.9258, 0.461], ["C", "2i", 0.2645, 0.9573, 0.8113], ["C", "2i", 0.3083, 0.8639, 0.9242], ["C", "2i", 0.3335, 0.7363, 0.473], ["C", "2i", 0.3923, 0.6626, 0.1444], ["H", "2i", 0.0805, 0.3941, 0.1218], ["H", "2i", 0.1335, 0.1406, 0.6087], ["H", "2i", 0.1544, 0.2292, 0.3228], ["H", "2i", 0.3171, 0.7927, 0.1929], ["H", "2i", 0.3464, 0.9847, 0.4156], ["H", "2i", 0.3608, 0.0573, 0.7943], ["H", "2i", 0.3411, 0.4285, 0.4863], ["H", "2i", 0.4016, 0.5647, 0.2167], ["H", "2i", 0.4382, 0.8904, 0.9928], ["H", "2i", 0.4098, 0.3565, 0.9053], ["O", "2i", 0.2133, 0.6383, 0.0546], ["O", "2i", 0.2173, 0.6263, 0.462], ["O", "2i", 0.4187, 0.2995, 0.4992]], "relaxed_in": "r²SCAN+rVV10", "before_relaxation": {"source": "a measured one from the Crystallography Open Database", "space_group": "P-1", "cell": {"a": 5.402, "b": 8.1, "c": 10.516, "alpha": 89.6, "beta": 84.82, "gamma": 72.95}, "sites": [["C", "2i", 0.0194, 0.2032, 0.2566], ["C", "2i", 0.0191, 0.7046, 0.8553], ["C", "2i", 0.0676, 0.0253, 0.593], ["C", "2i", 0.0997, 0.9259, 0.7149], ["C", "2i", 0.1772, 0.7402, 0.941], ["C", "2i", 0.1991, 0.9276, 0.4627], ["C", "2i", 0.2553, 0.9595, 0.803], ["C", "2i", 0.2969, 0.8683, 0.9153], ["C", "2i", 0.3309, 0.7384, 0.4751], ["C", "2i", 0.3772, 0.6701, 0.1363], ["H", "2i", 0.0633, 0.3829, 0.127], ["H", "2i", 0.1226, 0.1319, 0.6022], ["H", "2i", 0.1286, 0.2284, 0.3148], ["H", "2i", 0.3099, 0.7876, 0.1726], ["H", "2i", 0.3182, 0.9869, 0.4167], ["H", "2i", 0.3364, 0.0477, 0.786], ["H", "2i", 0.3702, 0.3987, 0.4782], ["H", "2i", 0.3909, 0.5866, 0.2051], ["H", "2i", 0.4058, 0.8934, 0.9738], ["H", "2i", 0.4506, 0.345, 0.909], ["O", "2i", 0.2044, 0.6428, 0.0491], ["O", "2i", 0.2246, 0.627, 0.4595], ["O", "2i", 0.4309, 0.293, 0.4924]]}}, "notes_on_the_results": {"notes": ["DFT reaches this structure both by itself and after a learned potential has taken the relaxation's first steps. No distortion of lower symmetry was looked for, except any that an order of spins or orbitals brings, so the crystal may be unstable against one.", "Its volume ends 5% smaller than in the measured structure from which it began. The calculation leaves out thermal and zero-point expansion.", "The strongest bonds, judged by their lengths, form separate C₂₀H₂₀O₆ groups, and the shortest contact between those is H–O at 1.57 Å. Between atoms other than H it is O–O at 2.58 Å.", "No moments survive from a start with parallel spins.", "The band gap is indirect, from a point near k = (0.02, 0.4, −0.25) to the zone-boundary point k = (0, 0, 0.5). The least direct gap lies at the zone-boundary point k = (0, 0, 0.5). Here k is in the reciprocal axes of the conventional cell."]}, "run_times": {"relaxation_and_ground_state": ["The learned potential PET-MAD, first guess at the structure, which DFT may not use (46 atoms): 30 s on 4 vCPUs (AMD EPYC).", "r²SCAN+rVV10 single point, 2 runs (46 atoms, 24 k-points, spin-polarised): 10 to 12 s each on 16 vCPUs (AMD EPYC).", "r²SCAN+rVV10 relaxation, 4 runs (46 atoms): from 7 s (24 k-points, 2 steps) to 24 s (24 k-points, 16 steps) on 16 vCPUs (AMD EPYC), summing to 61 s.", "r²SCAN+rVV10 single point with band energies, 2 runs (46 atoms, 24 k-points): 9 s (bands at 107 k-points) and 10 s (bands at 22 k-points) on 16 vCPUs (AMD EPYC).", "Together these used 29 vCPU-minutes."]}}